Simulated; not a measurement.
{"formula": "CaSe", "space_group": "Fm-3m", "property": "large polarons", "method": {"name": "r²SCAN+rVV10, by Fröhlich's model and Feynman's solution of it, from the band masses, the Born charges and the vibrations at Γ, with the response to a field in r²SCAN", "program": "dft", "known_error": "In our tests on six simple semiconductors and halides, the electrons' coupling lay within 20% of the value that follows from measurements in five (listed by Devreese, arXiv:cond-mat/0004497) and was half of it in CuCl (whose measured phonon we took from memory), and holes, edges of d or f bands and compounds of Pb, Bi or Po weren't tested."}, "notes": ["Spin–orbit coupling is left out. Where the edge is made of the p, d or f levels of Se, it can change a mass severalfold, and the other values change with the mass.", "Masses are in electron masses, at the polar phonons' energy from each band edge, and α is the Fröhlich coupling. The model leaves out short-range forces, which can trap a carrier whatever its α.", "The remaining notes are on the crystal's structure and ground state.", "The gap in r²SCAN+rVV10 is typically 20 to 30% too narrow, by our tests."], "structure": {"cell": {"a": 5.909}, "sites": [["Ca", "4a", 0, 0, 0], ["Se", "4b", 0.5, 0.5, 0.5]], "relaxed_in": "r²SCAN+rVV10", "starting_structure": "a measured one from the Crystallography Open Database"}, "values": {"electron_frohlich_coupling": 1.37, "electron_polaron_binding_meV": 47, "electron_polaron_mass_m_e": 0.52, "hole_frohlich_coupling": 1.6, "hole_polaron_binding_meV": 54, "hole_polaron_mass_m_e": 0.96, "mean_longitudinal_polar_phonon_meV": 33}, "ground_state": {"method": "r²SCAN+rVV10", "program": "dft", "energy_above_hull_meV_per_atom": 0, "magnetic_order": "none"}, "notes_on_the_results": {"notes": ["ε∞ is 5.11 and ε₀ is 10.8, and 1/ε∞ − 1/ε₀, as a mean over directions, is 0.103. The longitudinal polar modes that screen most lie at about 33 meV.", "Electrons, at X: the conductivity mass is 0.39, and α uses ⟨√m⟩² = 0.44. Summed over the polar modes, α is 1.37, and with a mean phonon of 33 meV the length √(ħ/2mω) is 16.2 Å. The polaron is bound by 46.6 meV, and its mass is 0.52. With the band's anisotropy, the coupling is taken to add to the polaron's mass as α = 1.56 would in a round band. By direction and band, the masses run from about 0.29 to 1.3 or more, so one mass stands for them only roughly.", "Holes, at Γ: the conductivity mass is 0.72, and α uses ⟨√m⟩² = 0.59, over 3 bands. Summed over the polar modes, α is 1.60, and with a mean phonon of 33 meV the length √(ħ/2mω) is 13.9 Å. The polaron is bound by 54.5 meV, and its mass is 0.96. The bands' mixing, which is left out, would make the polaron heavier. By direction and band, the masses run from about 0.20 to 1.0 or more, so one mass stands for them only roughly."]}, "run_times": {"this_property": ["r²SCAN+rVV10 finite-difference Γ-point phonons with their ground state (2 atoms, 6×6×6 k-mesh): 8 s on 4 vCPUs (AMD EPYC 9R45).", "r²SCAN DFPT permittivity and Born charges with their ground state (2 atoms, 6×6×6 k-mesh, 6×6×6 k-mesh for the field's response in a reduced basis): 18 s on 4 vCPUs (Intel Xeon 6975P-C).", "r²SCAN+rVV10 single point with band energies, 2 runs (2 atoms, 6×6×6 k-mesh): 3 s (bands at 56 k-points) and 3 s (bands at 49 k-points) on 4 vCPUs (AMD EPYC).", "Together these used 2.1 vCPU-minutes."]}}